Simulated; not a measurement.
{"material": "amorphous Si₈₁La₁₄Al₅ oxynitride with 56% N", "nominal_atomic_percent": {"Al": 2.01, "La": 5.63, "N": 33.49, "O": 26.32, "Si": 32.55}, "how_its_cells_were_made": "The learned potential PET-MAD-S 1.6 cooled 6 melts of about 100 atoms (starting temperature 3900 to 4100 K) at 85 to 91 K/ps, with its pressure corrected to DFT's, to 45% of their starting temperature, and then to 300 K in a few ps. VASP, in r²SCAN+rVV10 without spin, then relaxed each glass's atoms and volume at 0 K. Springs kept the hot anions from pairing. So fast a quench leaves more disorder than a real glass has, and the composition may really crystallise or unmix.", "cell": "Number 2 of 6. One cell's values scatter about the glass's.", "atoms_in_the_cell": {"Al": 2, "La": 6, "N": 34, "O": 27, "Si": 33}, "structure": {"method": "A learned potential's quench, last relaxed in r²SCAN+rVV10 by our DFT code.", "cubic_cell_side_angstrom": 10.769, "positions_angstrom": {"Al": [[2.69, 5.73, 6.76], [9.59, 7.55, 2.62]], "La": [[2.72, 1.41, 2.57], [0.39, 2.26, 10.34], [2.82, 5.64, 2.64], [5.06, 7.18, 5.55], [6.11, 4.24, 7.75], [3.06, 8.76, 0.09]], "N": [[7.83, 7.12, 9.56], [0.33, 8.3, 3.72], [7.58, 0.26, 9.12], [3.7, 2.45, 6.1], [3.91, 10.38, 1.46], [9.46, 3.69, 1.76], [6.78, 7.75, 1.24], [2.73, 6.05, 10.56], [8.89, 9.49, 2.17], [0.87, 9.87, 1.41], [4.56, 0.36, 4.67], [1.53, 5.06, 8.11], [8.08, 6.8, 3.4], [7.31, 0.75, 3.76], [6.73, 0.02, 0.91], [4.88, 0.93, 9.86], [3.69, 8.99, 6.09], [5.31, 9.02, 8.6], [4.34, 5.01, 6.1], [5.99, 2.74, 5.22], [2.03, 0.36, 6.4], [5.45, 6.37, 10.0], [8.85, 3.01, 4.46], [6.33, 9.07, 3.26], [2.02, 6.1, 5.03], [4.38, 3.78, 9.43], [6.79, 3.43, 2.64], [9.98, 7.0, 5.43], [9.48, 0.74, 0.24], [0.11, 5.91, 2.86], [9.6, 9.1, 10.18], [4.0, 3.6, 3.46], [9.18, 9.83, 5.01], [2.34, 9.43, 8.6]], "O": [[7.53, 7.78, 5.77], [4.66, 4.69, 1.16], [3.51, 7.05, 7.71], [6.58, 10.03, 5.81], [2.56, 7.94, 2.31], [0.08, 6.82, 9.46], [0.57, 8.98, 6.53], [7.5, 2.55, 0.11], [7.45, 5.08, 0.62], [10.3, 3.37, 8.72], [7.99, 3.13, 7.14], [7.77, 5.21, 5.62], [8.6, 9.25, 7.59], [0.5, 4.8, 0.18], [9.57, 6.72, 0.89], [5.26, 6.47, 3.29], [5.49, 0.88, 7.38], [9.9, 1.08, 3.08], [0.86, 2.97, 3.11], [2.53, 1.9, 8.56], [10.13, 4.56, 6.35], [1.09, 2.86, 6.6], [6.23, 6.58, 7.47], [10.61, 0.03, 8.32], [2.23, 10.12, 3.89], [4.92, 2.03, 1.53], [2.66, 2.23, 0.25]], "Si": [[10.05, 2.75, 3.21], [4.2, 5.19, 10.35], [6.18, 7.45, 8.79], [7.14, 9.37, 1.72], [7.81, 3.65, 1.29], [1.19, 10.09, 7.55], [6.92, 6.5, 0.11], [3.1, 10.29, 5.3], [10.32, 5.18, 1.47], [6.54, 7.33, 2.88], [8.73, 3.87, 5.95], [0.35, 4.0, 7.5], [6.08, 10.4, 4.27], [2.34, 1.93, 6.92], [9.45, 7.42, 10.06], [5.07, 0.55, 0.77], [10.05, 10.02, 0.84], [7.23, 2.49, 4.04], [7.84, 0.95, 10.69], [3.59, 8.68, 7.74], [5.06, 1.47, 5.94], [1.31, 5.72, 9.69], [8.85, 10.71, 3.55], [3.69, 2.26, 9.72], [0.54, 6.5, 4.42], [4.4, 3.68, 5.1], [8.39, 6.59, 5.05], [5.85, 0.01, 8.72], [1.53, 9.09, 2.78], [7.98, 9.31, 6.11], [9.13, 10.17, 8.86], [10.44, 8.68, 5.25], [5.13, 3.49, 2.21]]}}, "density": {"method": "The volume that VASP's r²SCAN+rVV10 gave after the learned potential's quench.", "known_error": "It was 4% from the measured density (root mean square) in 45 oxide glasses and dense films.", "g_per_cm3": 3.62}, "thermal_conductivity": {"method": "Calculated by the harmonic theory of Allen and Feldman, in r²SCAN+rVV10 without spin, by our plane-wave PAW DFT code. That relaxed the cell's atoms again at its volume, to 0.003 eV/Å, and found its force constants by perturbation theory, at 500 eV and Γ. They were interpolated to 4×4×4 wavevectors, with the long-ranged forces of the Born charges. A mode's diffusivity sums its couplings to the others by the heat flux, and we gave that sum's delta function a Gaussian's standard deviation of 1.5 meV, which is four spacings of the lower half of the modes. The modes have Bose–Einstein statistics, and the structure is frozen at every temperature. Anharmonicity, the long free paths of sound waves, any electrons' heat and a film's interfaces are left out.", "known_error": "It usually reads low, and it failed its check on films. For about 55 bulk oxide glasses at room temperature, it gave a median 0.8 of the measured value, and 0.65 to 1.1 for eight in ten. About a quarter of those were measured as diffusivities, which we multiplied by our own heat capacities. For 19 oxide and nitride films the median was 0.8 too, but that range was 0.5 to 1.6, and it predicted the changes between one laboratory's films no better than assuming none. In–Zn and In–Ga–Zn oxides read 0.45 to 0.75, and no oxide of Hf or Zr could be checked. Other temperatures are nearly unchecked, and the cold values can be much lower still, as Si₃N₄'s was at 100 K.", "at_300_k_w_per_m_k": 0.967, "along_x_y_and_z_at_300_k_w_per_m_k": [0.93, 0.962, 1.01], "by_temperature_w_per_m_k": {"100 K": 0.377, "150 K": 0.593, "200 K": 0.757, "250 K": 0.877, "300 K": 0.967, "400 K": 1.09, "500 K": 1.16, "600 K": 1.21}}, "dielectric_response": {"method": "Perturbation theory in r²SCAN+rVV10 by our DFT code, on a shifted 2×2×2 mesh, with the ions' part from the harmonic modes at Γ. One soft mode can dominate that part in a cell.", "known_error": "These weren't themselves checked against measurements. In 356 oxide cells both constants were a median 2% above those of a method in VASP, whose static constant erred by about 25% against measured oxides. That one was 1.6 to 1.8 times too high for five of nine films with much La or Zr, and only 0.4 to 0.6 of the four highest measured constants, those of Nb₂O₅, SrTa₂O₆, LaLuO₃ and a bismuth borate.", "electronic_dielectric_constant": 3.66, "static_dielectric_constant": 9.75, "mean_born_charges_e": {"Al": 2.82, "La": 3.99, "N": -2.41, "O": -2.08, "Si": 3.28}}, "run_times": ["r²SCAN+rVV10 relaxation, perturbation theory with a field and Allen–Feldman sums in our DFT code (102 atoms): 416 s on 16 vCPUs (AMD EPYC)."]}